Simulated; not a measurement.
{"formula": "Cu3HfSe4", "space_group": "P-43m", "property": "electric field gradients and quadrupole couplings", "method": {"name": "r²SCAN", "program": "dft", "known_error": "In our tests on 74 crystals, 83 quadrupole couplings of various elements lay typically 10% from the measured ones, and within 25% four times in five, though small ones can be far off."}, "notes": ["The gradients are for atoms at rest. Vzz is the tensor's principal value of largest size. A coupling is the size of eQVzz/h, for the isotope's tabulated quadrupole moment Q (Stone, IAEA, INDC(NDS)-0833, 2021).", "Spin–orbit coupling is left out, which can move the gradients at and beside Hf. In our tests it moved some heavy elements' by next to nothing, and Bi's in Bi₂Se₃ by over half."], "caution": "Some of these results are doubtful; see the notes after them.", "structure": {"cell": {"a": 5.69}, "sites": [["Cu", "3c", 0, 0.5, 0.5], ["Hf", "1b", 0.5, 0.5, 0.5], ["Se", "4e", 0.2445, 0.2445, 0.2445]], "relaxed_in": "r²SCAN", "starting_structure": "a calculated one from the Alexandria database"}, "values": {"sites": {"Cu": {"Vzz_1e21_V_per_m2": -0.17, "asymmetry": 0.0, "Vzz_axis": "along ⟨100⟩", "isotope": "63Cu", "quadrupole_coupling_size_MHz": 0.923, "highest_NQR_line_MHz": 0.462}, "Hf": {"Vzz_1e21_V_per_m2": 0.0}, "Se": {"Vzz_1e21_V_per_m2": -15.4, "asymmetry": 0.0}}}, "ground_state": {"method": "r²SCAN", "program": "dft", "energy_above_hull_meV_per_atom": 74, "magnetic_order": "none"}, "notes_on_the_results": {"notes": ["Among the atoms of Cu, Vzz lies along 3 different directions.", "By Löwdin's projections, Cu's d orbitals hold 9.71 electrons, and dxy + dx²−y² − (dxz + dyz)/2 − dz² is +0.04, with z along the axis of Vzz. These counts move charge from anions to cations, so they compare only between sites with like neighbours, and to about 0.03 electron. A positive imbalance makes Vzz more positive, but uneven p orbitals, which aren't counted, often outweigh it.", "At Se, a coarser mesh of k-points may change the gradient by up to a quarter, or by 0.04 × 10²¹ V/m² where it is small."]}, "run_times": {"this_property": ["r²SCAN single point with electric field gradients, 2 runs (8 atoms): 22 s (11×11×11 k-mesh) and 29 s (2,000 k-points) on 4 vCPUs (AMD EPYC).", "r²SCAN single point (8 atoms, 500 k-points): 14 s on 4 vCPUs (AMD EPYC).", "Together these used 4.3 vCPU-minutes."]}}